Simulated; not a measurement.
{"material": "CaPb₃ on GaSb(001)", "family": "metallic compounds on III–V and II–VI semiconductors", "design": {"semiconductor": "GaSb", "face": "(001)", "contact": "CaPb3"}, "name": "CaPb₃ on GaSb(001)", "semiconductor": "GaSb", "semiconductor_face": "(001)", "contact": "CaPb3", "contact_structure": "relaxed from COD 5910096", "contact_space_group": "Pm-3m", "spin": "none, so any magnetic order is left out", "terminating_element": null, "segregated_element": null, "method": "Periodic cells of alternating semiconductor and contact, each with two interfaces and its own orientation of the contact, which takes the strain. The learned potential PET-MAD chose each cell's endings and arrangement. Our DFT code then relaxed all but the semiconductor's middle in r²SCAN (PAW, 480 eV). A barrier joins r²SCAN's Fermi level to the bulk's HSE06 band edges through the electrostatic potential in that middle, with spin–orbit coupling in the valence edge. It and the interface energy are means of the cell's two interfaces. The interface energy is against the bulk semiconductor and the strained contact, whose strain energy is the learned potential's, at the chemical potentials given, which are in the middle of any range that is left free, and against the pure element for any added atoms. That with no reservoir has each cell at the potentials that favour it least, of those that the two crystals allow. A relaxation has settled once its forces are under 0.12 eV/Å and the next step promises under 0.03 eV, or once they are under 0.35 eV/Å and two steps have gained under 0.03 eV.", "check_against_measurements": {"summary": "This method failed its comparison with measurements on such contacts. Against 47 published barriers of cleanly laid contacts on III–V crystals, nearly all pure metals and two on an antimony-covered face, it was 0.30 eV off (root mean square), and 0.19 eV too low on average. The difference between two contacts on one crystal was 0.22 eV off, which is worse than the 0.17 eV of predicting none, though the difference between two semiconductors under one metal did beat that. These compounds, the ordered alloys and interface energies are unchecked. So these values are this method's, and aren't known to be a real contact's.", "properties": {}}, "notes": ["every interface is clean and at 0 K; the search lets the outer 3 to 4 Å of each crystal mix, which for a reactive metal can take up most or all of the contact, as that may be only 11 Å thick", "the search is short and can miss the lowest arrangement, and the barriers have no image lowering or band bending", "the k-mesh is shifted to leave out the zone's centre, so states at a band's very edge aren't sampled; a negative barrier means that the Fermi level lies in the band, and its size is rough", "VASP supplied the band edges' small steps from the k-mesh to the true extrema, and the spin–orbit shift"], "caution": "Some of these results are doubtful; see the notes after them.", "electron_barrier_eV": 0.17, "hole_barrier_eV": 0.37, "hse06_band_gap_eV": 0.54, "interface_energy_J_per_m2": -0.14, "interface_energy_with_no_reservoir_J_per_m2": 0.42, "values_are": "means over the cells", "cells_without_a_result": 0, "barrier_standard_error_eV": 0.14, "barrier_standard_error_is": "from the 0.14 eV by which such a contact's cells usually scatter", "chemical_potentials_against_the_elements_eV": {"Ga": -0.23, "Sb": -0.23, "Ca": -0.8, "Pb": -0.27}, "cells": [{"contact_face": "(100)", "contact_strains_percent": [-1.4, -1.4], "area_angstrom2": 94.0, "formula": "Ca18Ga35Pb34Sb40", "electron_barrier_eV": 0.17, "hole_barrier_eV": 0.37, "interface_energy_J_per_m2": -0.14, "rough_electron_barriers_at_the_semiconductors_upper_and_lower_faces_from_the_field_in_its_middle_eV": [0.22, 0.11], "k_mesh": [4, 4, 1], "largest_force_eV_per_angstrom": 0.067, "relaxation_settled": true, "thickest_mixed_layer_angstrom": 0.0, "contact_atoms": 52, "contact_atoms_over_3.6_angstrom_from_the_semiconductors": 40, "structure_from_the_learned_potential": {"lattice_angstrom": [[4.336, 8.672, 0.0], [-8.672, 4.336, 0.0], [-0.699, -0.706, 40.038]], "species": ["Pb", "Pb", "Pb", "Pb", "Pb", "Pb", "Pb", "Pb", "Pb", "Ca", "Ca", "Ca", "Ca", "Ca", "Sb", "Sb", "Sb", "Sb", "Sb", "Ga", "Ga", "Ga", "Ga", "Ga", "Sb", "Sb", "Sb", "Sb", "Sb", "Ga", "Ga", "Ga", "Ga", "Ga", "Sb", "Sb", "Sb", "Sb", "Sb", "Ga", "Ga", "Ga", "Ga", "Ga", "Sb", "Sb", "Sb", "Sb", "Sb", "Ga", "Ga", "Ga", "Ga", "Ga", "Sb", "Sb", "Sb", "Sb", "Sb", "Ga", "Ga", "Ga", "Ga", "Ga", "Sb", "Sb", "Sb", "Sb", "Sb", "Ga", "Ga", "Ga", "Ga", "Ga", "Sb", "Sb", "Sb", "Sb", "Sb", "Ga", "Ga", "Ga", "Ga", "Ga", "Sb", "Sb", "Sb", "Sb", "Sb", "Ca", "Ca", "Ca", "Ca", "Pb", "Ca", "Pb", "Pb", "Pb", "Pb", "Pb", "Pb", "Pb", "Pb", "Ca", "Pb", "Ca", "Pb", "Ca", "Pb", "Ca", "Pb", "Pb", "Pb", "Pb", "Pb", "Pb", "Pb", "Pb", "Pb", "Ca", "Pb", "Ca", "Pb", "Ca", "Pb", "Ca", "Pb"], "cartesian_positions_angstrom": [[0.921, 6.176, -14.328], [-0.358, 9.944, -14.31], [-3.945, 11.786, -14.318], [-0.902, 2.546, -14.323], [-2.223, 5.431, -13.85], [-3.255, 8.634, -13.813], [-5.398, 4.421, -13.804], [-6.427, 7.632, -13.823], [2.179, 8.694, -12.845], [-0.022, 6.538, -11.075], [-4.352, 10.839, -11.06], [-4.331, 6.511, -11.168], [-4.318, 2.178, -11.042], [0.025, 2.143, -11.07], [-2.172, 8.682, -10.166], [-6.496, 4.336, -10.17], [2.156, 4.347, -10.178], [-2.154, 4.335, -10.174], [2.17, 8.673, -9.839], [-4.351, 8.655, -8.495], [0.001, 4.339, -8.488], [-4.318, 4.361, -8.494], [-0.135, 8.68, -8.375], [-8.531, 4.333, -8.376], [-0.009, 10.879, -6.908], [-4.337, 6.508, -6.925], [-4.328, 10.807, -6.909], [0.01, 2.194, -6.904], [-0.008, 6.484, -6.904], [2.168, 6.504, -5.366], [-2.168, 2.168, -5.366], [-2.168, 6.504, -5.366], [-2.168, 10.84, -5.366], [-6.504, 6.504, -5.366], [2.168, 8.672, -3.833], [-2.168, 4.336, -3.833], [-2.168, 8.672, -3.833], [-6.504, 4.336, -3.833], [-6.504, 8.672, -3.833], [-4.336, 8.672, -2.3], [0.0, 0.0, -2.3], [0.0, 4.336, -2.3], [0.0, 8.672, -2.3], [-4.336, 4.336, -2.3], [-4.336, 10.84, -0.766], [0.0, 2.168, -0.766], [0.0, 6.504, -0.766], [0.0, 10.84, -0.766], [-4.336, 6.504, -0.766], [-2.168, 6.504, 0.766], [-2.168, 10.84, 0.766], [-6.504, 6.504, 0.766], [2.168, 6.504, 0.766], [-2.168, 2.168, 0.766], [-2.168, 8.672, 2.3], [-6.504, 4.336, 2.3], [-6.504, 8.672, 2.3], [2.168, 8.672, 2.3], [-2.168, 4.336, 2.3], [0.0, 4.336, 3.833], [0.0, 8.672, 3.833], [-4.336, 4.336, 3.833], [-4.336, 8.672, 3.833], [0.0, 0.0, 3.833], [0.0, 6.504, 5.366], [0.0, 10.84, 5.366], [-4.336, 6.504, 5.366], [-4.336, 10.84, 5.366], [0.0, 2.168, 5.366], [-6.503, 6.514, 6.88], [2.169, 6.503, 6.904], [-2.175, 2.166, 6.906], [-2.171, 6.495, 6.906], [-2.163, 10.824, 6.9], [-6.504, 4.35, 8.412], [-2.174, 8.66, 8.44], [-6.463, 8.658, 8.427], [-2.155, 4.329, 8.466], [2.12, 8.674, 8.446], [-0.016, 0.09, 9.918], [0.074, 4.302, 9.97], [-4.362, 4.391, 9.976], [-4.302, 8.68, 10.006], [-0.064, 8.585, 10.02], [-4.507, 10.926, 11.508], [-0.061, 10.8, 11.576], [-4.235, 6.56, 11.665], [0.022, 2.159, 11.647], [0.049, 6.404, 11.649], [-2.188, 4.113, 12.393], [-6.442, 4.598, 12.564], [2.06, 8.668, 12.725], [-6.391, 8.7, 12.887], [-2.373, 10.2, 13.432], [-1.999, 7.142, 13.846], [-7.167, 6.764, 15.637], [-1.756, 1.607, 15.66], [0.405, 5.702, 15.689], [-2.996, 4.618, 15.709], [3.526, 6.958, 15.61], [-0.377, 9.077, 15.892], [-6.166, 3.605, 15.778], [-4.224, 8.134, 15.874], [-6.179, 9.114, 18.384], [1.583, 7.998, 18.112], [-1.773, 6.901, 18.235], [-2.883, 10.165, 18.202], [-8.253, 4.771, 18.31], [-0.681, 3.65, 18.122], [-3.935, 2.632, 18.337], [-5.033, 5.914, 18.126], [0.39, 5.892, 20.811], [-5.01, 11.249, 20.811], [-3.968, 7.926, 20.823], [-0.68, 9.06, 20.773], [-1.805, 1.429, 20.804], [-7.178, 6.892, 20.828], [-6.075, 3.708, 20.839], [-2.832, 4.76, 20.805], [-6.112, 9.025, 23.326], [1.468, 7.998, 23.455], [-1.844, 6.912, 23.332], [-2.838, 10.163, 23.071], [-8.223, 4.736, 23.326], [-0.695, 3.661, 23.092], [-3.938, 2.637, 23.328], [-5.037, 5.829, 23.741]]}, "structure_relaxed_in_r2scan": {"lattice_angstrom": [[4.336, 8.672, 0.0], [-8.672, 4.336, 0.0], [-0.689, -0.711, 39.985]], "species": ["Pb", "Pb", "Pb", "Pb", "Pb", "Pb", "Pb", "Pb", "Pb", "Ca", "Ca", "Ca", "Ca", "Ca", "Sb", "Sb", "Sb", "Sb", "Sb", "Ga", "Ga", "Ga", "Ga", "Ga", "Sb", "Sb", "Sb", "Sb", "Sb", "Ga", "Ga", "Ga", "Ga", "Ga", "Sb", "Sb", "Sb", "Sb", "Sb", "Ga", "Ga", "Ga", "Ga", "Ga", "Sb", "Sb", "Sb", "Sb", "Sb", "Ga", "Ga", "Ga", "Ga", "Ga", "Sb", "Sb", "Sb", "Sb", "Sb", "Ga", "Ga", "Ga", "Ga", "Ga", "Sb", "Sb", "Sb", "Sb", "Sb", "Ga", "Ga", "Ga", "Ga", "Ga", "Sb", "Sb", "Sb", "Sb", "Sb", "Ga", "Ga", "Ga", "Ga", "Ga", "Sb", "Sb", "Sb", "Sb", "Sb", "Ca", "Ca", "Ca", "Ca", "Pb", "Ca", "Pb", "Pb", "Pb", "Pb", "Pb", "Pb", "Pb", "Pb", "Ca", "Pb", "Ca", "Pb", "Ca", "Pb", "Ca", "Pb", "Pb", "Pb", "Pb", "Pb", "Pb", "Pb", "Pb", "Pb", "Ca", "Pb", "Ca", "Pb", "Ca", "Pb", "Ca", "Pb"], "cartesian_positions_angstrom": [[0.975, 6.207, -14.322], [-0.314, 9.897, -14.351], [-3.974, 11.838, -14.376], [-0.965, 2.467, -14.334], [-2.186, 5.435, -13.901], [-3.22, 8.651, -13.795], [-5.378, 4.38, -13.831], [-6.479, 7.596, -13.904], [2.186, 8.674, -12.768], [-0.036, 6.546, -11.111], [-4.356, 10.837, -11.104], [-4.345, 6.514, -11.25], [-4.316, 2.184, -11.091], [0.046, 2.149, -11.111], [-2.186, 8.684, -10.139], [-6.493, 4.337, -10.145], [2.157, 4.355, -10.129], [-2.154, 4.337, -10.145], [2.17, 8.682, -9.792], [-4.353, 8.658, -8.476], [-0.001, 4.342, -8.473], [-4.32, 4.364, -8.485], [-0.146, 8.684, -8.367], [-8.522, 4.336, -8.366], [-0.005, 10.881, -6.896], [-4.335, 6.508, -6.912], [-4.33, 10.812, -6.893], [0.007, 2.194, -6.89], [-0.009, 6.488, -6.891], [2.168, 6.504, -5.366], [-2.168, 2.168, -5.366], [-2.168, 6.504, -5.366], [-2.168, 10.84, -5.366], [-6.504, 6.504, -5.366], [2.168, 8.672, -3.833], [-2.168, 4.336, -3.833], [-2.168, 8.672, -3.833], [-6.504, 4.336, -3.833], [-6.504, 8.672, -3.833], [-4.336, 8.672, -2.3], [0.0, 0.0, -2.3], [0.0, 4.336, -2.3], [0.0, 8.672, -2.3], [-4.336, 4.336, -2.3], [-4.336, 10.84, -0.766], [0.0, 2.168, -0.766], [0.0, 6.504, -0.766], [0.0, 10.84, -0.766], [-4.336, 6.504, -0.766], [-2.168, 6.504, 0.766], [-2.168, 10.84, 0.766], [-6.504, 6.504, 0.766], [2.168, 6.504, 0.766], [-2.168, 2.168, 0.766], [-2.168, 8.672, 2.3], [-6.504, 4.336, 2.3], [-6.504, 8.672, 2.3], [2.168, 8.672, 2.3], [-2.168, 4.336, 2.3], [0.0, 4.336, 3.833], [0.0, 8.672, 3.833], [-4.336, 4.336, 3.833], [-4.336, 8.672, 3.833], [0.0, 0.0, 3.833], [0.0, 6.504, 5.366], [0.0, 10.84, 5.366], [-4.336, 6.504, 5.366], [-4.336, 10.84, 5.366], [0.0, 2.168, 5.366], [-6.501, 6.508, 6.884], [2.169, 6.506, 6.911], [-2.177, 2.165, 6.91], [-2.171, 6.492, 6.911], [-2.164, 10.829, 6.904], [-6.504, 4.346, 8.411], [-2.175, 8.661, 8.432], [-6.456, 8.655, 8.42], [-2.163, 4.323, 8.464], [2.115, 8.677, 8.448], [-0.017, 0.072, 9.916], [0.07, 4.296, 9.945], [-4.369, 4.368, 9.989], [-4.3, 8.674, 10.004], [-0.07, 8.594, 10.02], [-4.517, 10.919, 11.492], [-0.088, 10.783, 11.595], [-4.238, 6.554, 11.657], [0.016, 2.166, 11.609], [0.063, 6.392, 11.603], [-2.197, 4.093, 12.425], [-6.461, 4.629, 12.6], [2.063, 8.66, 12.752], [-6.382, 8.713, 12.942], [-2.443, 10.26, 13.532], [-1.95, 7.175, 13.816], [-7.186, 6.792, 15.712], [-1.756, 1.56, 15.682], [0.424, 5.695, 15.708], [-2.937, 4.657, 15.717], [3.531, 6.955, 15.738], [-0.423, 9.093, 15.949], [-6.07, 3.688, 15.818], [-4.221, 8.056, 15.869], [-6.172, 9.107, 18.37], [1.553, 7.999, 18.229], [-1.782, 6.894, 18.225], [-2.857, 10.153, 18.164], [-8.266, 4.755, 18.301], [-0.679, 3.656, 18.094], [-3.912, 2.647, 18.319], [-5.054, 5.937, 18.301], [0.401, 5.856, 20.775], [-5.022, 11.235, 20.788], [-3.955, 7.988, 20.796], [-0.678, 9.079, 20.751], [-1.794, 1.463, 20.748], [-7.186, 6.916, 20.775], [-6.109, 3.648, 20.779], [-2.826, 4.755, 20.776], [-6.118, 9.023, 23.318], [1.469, 8.017, 23.251], [-1.816, 6.898, 23.305], [-2.84, 10.154, 23.024], [-8.219, 4.757, 23.281], [-0.713, 3.662, 23.043], [-3.947, 2.652, 23.3], [-5.031, 5.85, 23.716]]}}], "notes_on_the_results": {"notes": ["in cell 1 the two interfaces together are rich in the semiconductor's anions, as the search could choose among a face's endings and add atoms; a real contact with fewer to draw on could have another barrier", "at electron barriers under 0.20 eV the Fermi level is inside r²SCAN's own conduction band, whose electrons may hold the barrier up", "a negative interface energy may mean that the two crystals gain by reacting, or may come from where a free chemical potential was put in its range. The barrier is that of the arrangements found, and another search could give a different one", "the search could add or remove atoms at the chemical potentials given, as if from a reservoir, and the interface energy includes what that gained; had the two crystals been their only source, with pure elements left over, the same cells would give 0.42 J/m², or less if those elements reacted in turn", "the calculated gap is 0.2 to 0.4 eV narrower than the measured one"]}, "run_times": ["structure search with the learned potential PET-MAD (127 atoms): 610 s on 16 vCPUs (AMD EPYC).", "r²SCAN relaxation in our DFT code (127 atoms): 150 s on 16 vCPUs (AMD EPYC).", "r²SCAN single point in our DFT code (127 atoms): 732 s on 60 vCPUs (Intel Xeon)."]}